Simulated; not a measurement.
{"formula": "EuZnGeS4", "space_group": "Fddd", "property": "a calculation that gave no result", "of": "the band gap in LAK, TASK, mTASK or HLE17, semilocal stand-ins for a hybrid", "method": {"name": "a meta-GGA made for gaps, starting from the crystal as relaxed in r²SCAN", "program": "VASP 6.6.1", "settings": {"functional": "HLE17"}, "in_general": "Each meta-GGA is self-consistent on the ground state's structure and magnetic order, without spin–orbit coupling. Against measured gaps, our mean signed errors for s–p semiconductors and for insulators over 4.5 eV were: TASK +0.1 and −0.5 eV, mTASK +0.4 and +0.5, LAK −0.2 and −2.4, HLE17 −0.3 and −1.7, and r²SCAN −0.6 and −2.5. All were low for oxides with empty d shells, and TASK averaged −0.7 in oxides and fluorides. VASP gives the levels, and our own scripts find the band edges. Any check in GPAW calls Libxc through a wrapper of our own for LAK and HLE17, and makes some of its PAW files afresh.", "caveats": ["Its measured Zn–S and Ge–S bonds are about equally long, so Zn and Ge are probably mixed in the real crystal. Here they are ordered."]}, "notes": ["Its times may leave out other runs that it had begun."], "structure": {"origin_choice": 2, "cell": {"a": 12.191, "b": 20.428, "c": 20.531}, "sites": [["Eu", "8a", 0.125, 0.125, 0.125], ["Eu", "8b", 0.125, 0.125, 0.625], ["Eu", "16g", 0.125, 0.125, 0.3695], ["Zn", "32h", 0.0873, 0.2958, 0.2467], ["Ge", "32h", 0.1304, 0.2598, 0.7526], ["S", "32h", 0.0086, -0.0012, 0.9115], ["S", "32h", 0.0053, 0.2505, 0.6684], ["S", "32h", 0.0094, 0.344, 0.4998], ["S", "32h", 0.0176, 0.0795, 0.751]], "relaxed_in": "r²SCAN", "starting_structure": "a measured one from the Crystallography Open Database"}, "notes_on_the_results": {"notes": ["It was stopped before it finished."]}, "run_times": {"this_calculation": ["VASP, HLE17 ground state and band-edge search, including its r²SCAN start, unfinished (56 atoms, 3×3×3 k-mesh, spin-polarised): 13 h on 60 vCPUs (AMD EPYC)."]}}